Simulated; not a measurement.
{"formula": "ZnSiAsP", "space_group": "I2_12_12_1", "property": "point defect", "of": {"defect": "Zn vacancy"}, "method": {"name": "r²SCAN supercell at one k-point, searched from several starting structures in PBEsol, corrected for its size, and set against HSE06's band edges", "program": "VASP 6.6.1, with our DFT code for the band edges and the permittivity, and pydefect 0.10.1 for the correction"}, "notes": ["The remaining notes are on the crystal's structure and ground state.", "The gap in r²SCAN is typically 20 to 30% too narrow, by our tests."], "caution": "Some of these results are doubtful; see the notes after them.", "structure": {"cell": {"a": 5.471, "b": 5.509, "c": 10.694}, "sites": [["Zn", "4c", 0, 0.25, 0.1175], ["Si", "4c", 0, 0.25, 0.6213], ["As", "4a", 0.26, 0, 0.25], ["P", "4b", 0.25, 0.5197, 0]], "relaxed_in": "r²SCAN", "starting_structure": "a calculated one from the Materials Project"}, "values": {"host_band_gap_eV": 1.81, "stable_charges": [2, -2], "further_charges_may_be_stable": true, "transition_levels": [{"charges": "+2/-2", "above_valence_band_eV": 0.26, "below_conduction_band_eV": 1.56}], "formation_energy_with_fermi_level_at_valence_band_top_eV": {"+2": 2.32, "+1": 2.8, "-2": 3.35}, "formation_energy_with_fermi_level_in_mid_gap_eV": 1.53, "growth_for_these_energies": {"favours_the_defect": "most", "chemical_potentials_from_elements_at_0_K_eV": {"Zn": -0.78}, "in_equilibrium_with": ["the phases into which the crystal would decompose, in its place", "solid ZnSiAs₂ from the Materials Project", "solid SiAs₂ from the Materials Project"]}, "opposite_growth": {"chemical_potentials_from_elements_at_0_K_eV": {"Zn": 0.0}, "in_equilibrium_with": ["the phases into which the crystal would decompose, in its place", "elemental Zn"], "adds_to_formation_energy_eV": 0.78}, "capture_of_a_carrier": {"charge_before": 2, "captures": "electron", "zero_phonon_line_eV": 1.34, "relaxation_energy_eV": 0.2, "mean_phonon_energy_meV": 31, "huang_rhys_factor": 6.5, "classical_barrier_to_nonradiative_capture_eV": 1.61, "emission_peak_if_radiative_eV": 1.14, "emission_width_at_300_K_eV": 0.25}}, "ground_state": {"method": "r²SCAN", "program": "our DFT code", "energy_above_hull_meV_per_atom": 8, "magnetic_order": "none"}, "notes_on_the_results": {"notes": ["Charges from +2 to −2 were calculated, in a supercell of 48 atoms whose images lie 10.2 Å apart. There, at one mean-value k-point, away from Γ, VASP relaxed 20 defect structures with PBEsol, and then, with r²SCAN, the best at each charge that the defect held. A relaxation stops, often at its first step in the second functional, once it is predicted to gain under 4 meV more in the first or 8 meV in the second, and that gain is counted. One that runs out of steps may have up to 50 meV left. The size correction (after Kumagai and Oba) uses a static permittivity of 11.9.", "Aligned by the mean electrostatic potential, HSE06's valence-band top lies 0.27 eV below r²SCAN's, and its conduction-band bottom 0.13 eV above r²SCAN's, whose gap is 1.41 eV with the supercell's settings. Unless it is said below, a deep level stays put while those edges move, so its depth changes by that edge's shift.", "The level (+2/−2) takes more than one electron at once (negative U), and there the charge +1 lies 0.22 eV higher, 0 lies 0.31 eV higher by a hydrogen-like estimate and −1 lies 0.10 eV higher by a hydrogen-like estimate.", "At a charge of −2, its 2 nearest P (at first 2.38 Å away) move about 0.1 Å inwards, and its 2 nearest As (at first 2.44 Å away) move about 0.25 Å inwards. At a charge of +2, one As atom nearby moves 2.2 Å, into the empty site, and then has 2 P at 2.45 Å and 1 As at 2.50 Å.", "These energies put the crystal 8 meV per atom above its competing phases of other formulas, which is within the functional's error, so it is taken as level with them, which narrows the chemical potentials' range or fixes them.", "At a charge of +2 the defect can capture an electron from the conduction-band bottom, which frees 1.34 eV. The atoms then move, by 2.9 amu^½ Å in mass-weighted distance, and give 0.20 eV to phonons, so the emission peaks at 1.14 eV. By the forces that set off that motion, the phonons' mean energy is 31 meV, and so the Huang–Rhys factor is 6.5. That makes the band 0.18 eV wide at half its height in the cold, and 0.25 eV at 300 K. The two states' parabolas cross 1.6 eV up, which is the classical barrier to capture without light. Any error in HSE06's gap passes into these energies. This capture is at the level (+2/+1), 0.48 eV above the valence-band top and 1.34 eV below the conduction-band bottom. That isn't among the levels above, since the state at a charge of +1 misses being stable by 0.22 eV where it comes nearest. In that state, with one unpaired electron and 41% of the atoms' spin on two Si, one As atom nearby moves 2.0 Å, into the empty site, and then has 2 P at 2.49 Å and 1 As at 2.56 Å. Stiff modes rule the phonons' mean energy, so the Huang–Rhys factor is a lower bound. In our tests in GaN, this method's emission peaks were 0.15 to 0.9 eV too low.", "At a charge of 0 or above, the vacancy's holes can bond the anions around it in many ways. So further starting structures brought those anions together, or moved one towards the empty site. The most promising new structures, if any, were also relaxed in r²SCAN, and count where it finds them clearly lower. A still lower one isn't ruled out. That near the valence-band top, and at so high a charge, (+2/−2) may not lie in the gap at all, given the error of the correction for the cell's size.", "With the Fermi level at the valence-band top, Si on Zn's site and a distant vacancy of Si together cost 1.2 eV less, so there this vacancy may turn into such a pair.", "With the Fermi level less than 0.14 eV below the conduction-band bottom its energy is below zero, so it would form until it had pushed the Fermi level back.", "At a charge of +2 it has in effect become As on Zn's site beside a vacancy of As. No barrier to that change was calculated, so a plain vacancy may persist, with other levels. Only the nearest neighbours are listed, so longer bonds may be left out."], "on_the_method": {"known_error": "This sort of defect wasn't checked systematically, but donors' levels deeper than 0.1 eV were 0.4 eV from measured ones on average, and anion vacancies' 0.6 eV; formation energies were 0.5 eV off for Schottky and Frenkel pairs, nearly all in halides, and a like calculation of neutral oxygen vacancies was 0.8 eV off."}}, "run_times": {"this_property": ["Our DFT code, r²SCAN single point (8 atoms, 72 k-points): 11 s on 4 vCPUs (Intel Xeon Platinum 8259CL).", "Our DFT code, HSE06 single point with band energies (8 atoms, 5×5×5 k-mesh, bands at 3 k-points): 69 s on 16 vCPUs (AMD EPYC).", "Our DFT code, r²SCAN single point with band energies (8 atoms, 128 k-points, bands at 4 k-points): 10 s on 4 vCPUs (AMD EPYC).", "Our DFT code, r²SCAN DFPT Γ-point phonons, permittivity and Born charges with their ground state (8 atoms, 128 k-points, 432-point k-mesh for the density and further k-points of its own for the field's response): 43 s on 16 vCPUs (AMD EPYC).", "pydefect, finite-size charge corrections, 16 runs: 2 to 3 s each on 4 vCPUs, summing to 33 s.", "Its runs, timed or not, include those on the perfect crystal, and any on an element, but not those behind its hull of competing phases."]}}